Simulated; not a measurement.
{"formula": "C7H7N5S", "space_group": "C2/c", "property": "band gap", "method": {"name": "HSE06, without phonons or spin–orbit coupling, but for the values that name the coupling", "program": "dft", "known_error": ""}, "notes": ["Coordinates of k are in the reciprocal axes of the conventional cell."], "structure": {"cell": {"a": 7.485, "b": 14.607, "c": 14.845, "beta": 95.81}, "sites": [["C", "8f", 0.007, 0.208, 0.027], ["C", "8f", 0.011, 0.3565, 0.5229], ["C", "8f", 0.0721, 0.2294, 0.3959], ["C", "8f", 0.092, 0.3848, 0.4475], ["C", "8f", 0.1236, 0.32, 0.382], ["C", "8f", 0.1851, 0.0912, 0.8174], ["C", "8f", 0.2079, 0.3395, 0.2999], ["H", "8f", -0.0127, 0.4052, 0.5756], ["H", "8f", 0.0471, 0.1382, 0.0133], ["H", "8f", 0.0944, 0.1767, 0.3472], ["H", "8f", 0.1216, 0.2214, 0.8747], ["H", "8f", 0.1323, 0.4553, 0.4418], ["H", "8f", 0.1731, 0.4499, 0.7403], ["H", "8f", 0.1813, 0.0319, 0.1712], ["N", "8f", 0.0382, 0.2703, 0.9639], ["N", "8f", 0.173, 0.1829, 0.8221], ["N", "8f", 0.1994, 0.4908, 0.796], ["N", "8f", 0.236, 0.2259, 0.7512], ["N", "8f", 0.2373, 0.4232, 0.2618], ["S", "8f", 0.1296, 0.0108, 0.8899]], "relaxed_in": "r²SCAN+rVV10", "starting_structure": "a measured one from the Crystallography Open Database"}, "values": {"band_gap_eV": 3.2, "gap_type": "direct", "valence_top_at": "zone-boundary point k = (0, 1, 0)", "conduction_bottom_at": "zone-boundary point k = (0, 1, 0)", "least_direct_gap_eV": 3.2, "band_gap_with_spin_orbit_eV": 3.2}, "ground_state": {"method": "r²SCAN+rVV10", "program": "dft", "energy_above_hull_meV_per_atom": 242, "band_gap_eV": 2.44, "magnetic_order": "none"}, "notes_on_the_results": {"notes": ["The conduction bands are as low at Γ, to within 0.01 eV.", "Spin–orbit coupling doesn't change the gap in r²SCAN on this structure, and so is taken not to change HSE06's."]}, "run_times": {"this_property": ["HSE06 single point with band energies (80 atoms, 12 k-points, bands at 4 k-points): 49 s on 32 vCPUs (Intel Xeon).", "r²SCAN single point, 2 runs (80 atoms): 9 s (12 k-points) and 29 s (60 k-points) on 16 vCPUs (Intel Xeon).", "r²SCAN single point with band energies, 2 runs (80 atoms, 12 k-points): 21 s (bands at 22 k-points) and 31 s (bands at 61 k-points) on 16 vCPUs (Intel Xeon).", "r²SCAN+SOC single point with band energies (80 atoms, 12 k-points, with a search for the band edges over many further k-points): 56 s on 16 vCPUs (Intel Xeon).", "Together these used 65 vCPU-minutes.", "Of these, the runs added for a study of the band edges with spin–orbit coupling (methods run: r²SCAN, r²SCAN+SOC) used 39 vCPU-minutes.", "A calculation may also rest on runs that weren't added for it."]}}